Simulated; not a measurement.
{"formula": "KB6", "space_group": "Pm-3m", "property": "Bader charges", "method": {"name": "r²SCAN, with Bader's analysis of the density", "program": "our DFT code", "known_error": "In our tests on over 100 crystals, our DFT code's and VASP's mean charges of an element differed by 0.01 e in the median, and by about 0.3 e at most, in perchlorates, where our DFT code's match a calculation with all the electrons."}, "notes": ["A Bader charge is not an oxidation state: in a salt it's usually smaller, and in an alloy it also counts how the atoms share the space.", "Our own script averages the atoms' charges, and gives any maximum of the density on a bond between two like atoms of a non-metal or metalloid to those atoms.", "Electrons between the atoms, as in an electride, count as an atom's unless the density has a maximum there."], "values": {"mean_charges_e": {"K": 0.79, "B": -0.13}, "mean_basin_volumes_Å3": {"K": 16.2, "B": 9.7}}, "structure": {"cell": {"a": 4.211}, "sites": [["K", "1a", 0, 0, 0], ["B", "6f", 0.199, 0.5, 0.5]], "relaxed_in": "r²SCAN", "starting_structure": "a calculated one from the Materials Project"}, "ground_state": {"method": "r²SCAN", "program": "our DFT code", "energy_above_hull_meV_per_atom": 0, "magnetic_order": "none"}, "run_times": {"this_property": ["Our DFT code, r²SCAN single point with Bader charges (7 atoms, 1,372 k-points): 6 s on 4 vCPUs (AMD EPYC)."]}}